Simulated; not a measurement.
{"formula": "In5Sn4Bi", "space_group": "P4/mmm", "property": "Bader charges", "method": {"name": "r²SCAN, with Bader's analysis of the density", "program": "our DFT code", "known_error": "In our tests on over 100 crystals, our DFT code's and VASP's mean charges of an element differed by 0.01 e in the median, and by about 0.3 e at most, in perchlorates, where our DFT code's match a calculation with all the electrons."}, "notes": ["A Bader charge is not an oxidation state: in a salt it's usually smaller, and in an alloy it also counts how the atoms share the space.", "Our own script averages the atoms' charges, and gives any maximum of the density on a bond between two like atoms of a non-metal or metalloid to those atoms.", "Electrons between the atoms, as in an electride, count as an atom's unless the density has a maximum there.", "The values leave out spin–orbit coupling.", "The remaining notes are on the crystal's structure and ground state.", "r²SCAN puts grey tin, the reference for Sn, about 0.1 eV per atom too far below white tin, the metal (against the real difference in Mehl et al., arXiv:2010.07168). So a metal's formation energy can be about 0.1 eV too high for each Sn atom, as our fit to measured intermetallics also finds, with a wide scatter. That changes its energy above the hull only where elemental Sn is a competing phase."], "values": {"mean_charges_e": {"In": 0.13, "Sn": -0.12, "Bi": -0.18}, "mean_basin_volumes_Å3": {"In": 25.3, "Sn": 28.5, "Bi": 32.3}}, "structure": {"cell": {"a": 3.554, "c": 21.617}, "sites": [["In", "1a", 0, 0, 0], ["In", "2g", 0, 0, 0.1969], ["In", "2g", 0, 0, 0.393], ["Sn", "2h", 0.5, 0.5, 0.0989], ["Sn", "2h", 0.5, 0.5, 0.2941], ["Bi", "1d", 0.5, 0.5, 0.5]], "relaxed_in": "r²SCAN", "starting_structure": "a calculated one from the Alexandria database"}, "ground_state": {"method": "r²SCAN", "program": "our DFT code", "energy_above_hull_meV_per_atom": 130, "magnetic_order": "none"}, "run_times": {"this_property": ["Our DFT code, r²SCAN single point with Bader charges (10 atoms, 392 k-points): 41 s on 4 vCPUs (AMD EPYC)."]}}